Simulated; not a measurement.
{"formula": "PdAg6Au", "space_group": "P-6m2", "property": "electric field gradients and quadrupole couplings", "method": {"name": "r²SCAN", "program": "our DFT code", "known_error": "These runs use's own PAW data, which differ from the ground state's."}, "notes": ["The gradients are for atoms at rest. Vzz is the tensor's principal value of largest size. A coupling is the size of eQVzz/h, for the isotope's tabulated quadrupole moment Q (Stone, IAEA, INDC(NDS)-0833, 2021). A site's number counts its element's sites in the structure's order.", "Spin–orbit coupling is left out, which can move the gradients at and beside Au. In our tests it moved some heavy elements' by next to nothing, and Bi's in Bi₂Se₃ by over half."], "caution": "Some of these results are doubtful; see the notes after them.", "structure": {"cell": {"a": 5.752, "c": 4.742}, "sites": [["Pd", "1a", 0, 0, 0], ["Ag", "3j", 0.5003, 0.4997, 0], ["Ag", "3k", 0.8349, 0.1651, 0.5], ["Au", "1d", "1/3", "2/3", 0.5]], "relaxed_in": "r²SCAN", "starting_structure": "a calculated one from the Alexandria database"}, "values": {"sites": {"Pd": {"Vzz_1e21_V_per_m2": 0.11, "asymmetry": 0.0, "isotope": "105Pd", "quadrupole_coupling_size_MHz": 1.78, "highest_NQR_line_MHz": 0.534}, "Ag1": {"Vzz_1e21_V_per_m2": -1.83, "asymmetry": 0.94}, "Ag2": {"Vzz_1e21_V_per_m2": 1.62, "asymmetry": 0.58}, "Au": {"Vzz_1e21_V_per_m2": 1.99, "asymmetry": 0.0, "Vzz_axis": "along c", "isotope": "197Au", "quadrupole_coupling_size_MHz": 26.4, "highest_NQR_line_MHz": 13.2}}}, "ground_state": {"method": "r²SCAN", "program": "our DFT code", "energy_above_hull_meV_per_atom": 14, "magnetic_order": "none"}, "notes_on_the_results": {"notes": ["At Au, a coarser mesh of k-points changes the gradient by 16%.", "By Löwdin's projections in our DFT code, Au's d orbitals hold 9.80 electrons, and dxy + dx²−y² − (dxz + dyz)/2 − dz² is −0.01, with z along the axis of Vzz. These counts move charge from anions to cations, so they compare only between sites with like neighbours, and to about 0.03 electron. A positive imbalance makes Vzz more positive, but uneven p orbitals, which aren't counted, often outweigh it.", "The gradient at Pd is what is left of large parts that cancel. In our repeats of gradients over 0.3 × 10²¹ V/m² that passed our other checks, our DFT code's and VASP's sizes differed by over a quarter at 3 of 36 sites of Pd.", "The gradient at Au is less sure than the known error says. Those of linear gold(I) were 11 to 38% too small, and those of square-planar gold(III) up to 1.9 mm/s off, most of all where the measured one is near zero.", "At Pd, Ag1 and Ag2, a coarser mesh of k-points may change the gradient by up to a quarter, or by 0.04 × 10²¹ V/m² where it is small.", "Where the asymmetry is near 1, Vzz's sign and axis say little.", "The remaining notes are on the crystal's structure and ground state.", "The crystal lies 14 meV per atom above another structure of this formula, one from Alexandria in space group P4/mmm."]}, "run_times": {"this_property": ["Our DFT code, r²SCAN single point with electric field gradients (8 atoms, 3,332 k-points): 1.8 min on 4 vCPUs (Intel Xeon).", "Our DFT code, r²SCAN single point with electric field gradients on a coarser k-mesh as a check (8 atoms, 1,694 k-points): 95 s on 4 vCPUs (Intel Xeon).", "Our DFT code, r²SCAN single point (8 atoms, 891 k-points): 29 s on 4 vCPUs (AMD EPYC).", "Together these used 15 vCPU-minutes."]}}